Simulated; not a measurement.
{"formula": "CaCu4Ag8", "space_group": "I4/mmm", "property": "Bader charges", "method": {"name": "r²SCAN, with Bader's analysis of the density", "program": "our DFT code", "known_error": "In our tests on over 100 crystals, our DFT code's and VASP's mean charges of an element differed by 0.01 e in the median, and by about 0.3 e at most, in perchlorates, where our DFT code's match a calculation with all the electrons."}, "notes": ["Sites are numbered by element in the order of the structure's list, and are given only where an element's atoms differ by 0.05 e or more.", "A Bader charge is not an oxidation state: in a salt it's usually smaller, and in an alloy it also counts how the atoms share the space.", "Our own script averages the atoms' charges, and gives any maximum of the density on a bond between two like atoms of a non-metal or metalloid to those atoms.", "Electrons between the atoms, as in an electride, count as an atom's unless the density has a maximum there."], "structure": {"cell": {"a": 9.2, "c": 5.105}, "sites": [["Ca", "2a", 0, 0, 0], ["Cu", "8f", 0.25, 0.25, 0.25], ["Ag", "8i", 0.3481, 0, 0], ["Ag", "8j", 0.2816, 0.5, 0]], "relaxed_in": "r²SCAN", "starting_structure": "a calculated one from the Alexandria database"}, "values": {"mean_charges_e": {"Ca": 1.45, "Cu": 0.0, "Ag": -0.18}, "charges_of_unlike_sites_e": {"Ag1": -0.11, "Ag2": -0.25}, "mean_basin_volumes_Å3": {"Ca": 13.9, "Cu": 13.5, "Ag": 18.5}}, "ground_state": {"method": "r²SCAN", "program": "our DFT code", "energy_above_hull_meV_per_atom": 39, "magnetic_order": "none"}, "run_times": {"this_property": ["Our DFT code, r²SCAN single point with Bader charges (13 atoms, 500 k-points): 98 s on 4 vCPUs (Intel Xeon)."]}}